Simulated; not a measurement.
{"material": "amorphous SiO₂/largely crystalline HfO₂ with an oxide layer of 75% Sc and 25% Ag", "family": "dipole layers between amorphous silica and largely crystalline hafnia", "design": {"dopant": "Sc", "codopant": "Ag", "share": 25}, "added_cations_1e14_per_cm2": {"Ag": 1.81, "Sc": 5.44}, "method": "Learned potentials made this structure. NEP89 quenched the two films, and PET-MAD relaxed them, and then, with every mass set to 25 u, melted the middle of the stack at 5000 K, held it at 3200 K for 4.5 ps, cooled it to 1400 K in 9 ps and then to 100 K, and relaxed it. r²SCAN at 500 eV (PAW, Γ point, dipole correction) then relaxed it for up to 12 steps, towards 0.12 eV/Å. Atoms tagged 0 stayed where the potentials put them, and those tagged 2 moved as one body. The undoped stacks' and crystalline oxides' values were calculated beforehand in the DFT code, with the same PAW files. A threshold shift is the vacuum step of a blank, which is the same stack with a layer of HfO₂, less this stack's.", "check_against_measurements": "This method missed its check: for six elements, differences between mean shifts were 0.32 V off, where 0.25 was allowed and predicting no change gives 0.44. That supports a large change's direction, and not its size. The other quantities are unchecked. No measured shift was compared for Ag. Measured with Sc alone, in other stacks: −0.05 V for a whole film of its oxide, with fixed charge taken out (Adachi et al., ECS Transactions 11(4), 157, 2007).", "limits": "There is no silicon channel, gate metal or fixed charge, and the layer was put at the interface by hand. The potentials have no explicit long-range electrostatics. PET-MAD's energies favour large dipoles more than r²SCAN's do, so it probably exaggerates differences between layers. The slab's free faces can set its gap. The melt's height is fixed by an assumed volume for each oxide, which the added thickness mostly repeats.", "note": "This is one small glass. Its step scatters from glass to glass by 0.6 to 1.2 V, depending on the layer, so only the mean of many is a prediction. A state's shares are as the DFT code divides it among the atoms, and another division would give other shares.", "zero_of_the_shifts": "The blank only adds HfO₂ to HfO₂, which should shift nothing, yet its vacuum step lies 0.26 ± 0.05 V from that of the stack with no layer, for an unknown cause. So the zero of these shifts is unsure by about that much, and those from the blank were mostly more negative than the measured ones.", "threshold_shift_of_all_cells_V": {"mean": -0.388, "standard_error": 0.074, "cells": 125, "mean_from_the_stack_with_no_layer": -0.122}, "r2SCAN": {"vacuum_step_hafnia_less_silica_eV": -0.373, "slab_gap_eV": 3.716, "highest_filled_state_shares": {"Si": 0.03, "O": 0.65, "Hf": 0.0, "Ag": 0.32, "Sc": 0.0}, "lowest_empty_state_shares": {"Si": 0.12, "O": 0.55, "Hf": 0.0, "Ag": 0.32, "Sc": 0.01}, "threshold_shift_V": -1.539, "largest_force_left_eV_per_angstrom": 0.113, "dopants": {"Ag": {"effective_coordination_number": 3.16, "oxygen_bond_angstrom": 2.33, "share_of_its_oxygens_on_Si": 1.0, "share_of_its_oxygens_on_Hf": 0.0}, "Sc": {"effective_coordination_number": 4.45, "oxygen_bond_angstrom": 2.05, "share_of_its_oxygens_on_Si": 0.41, "share_of_its_oxygens_on_Hf": 0.59}}, "Si_O_Si_bridges": 42, "oxygens_on_one_Si": 12, "O_O_bonds": 0}, "structure_from_the_learned_potentials": {"cell_angstrom": [10.5, 10.5, 29.0], "elements": "Si Si O O O O Si Si O Si Si Si O O Si O O O O O Si Si Si O Si Si O O Si Si O Si O O O O O Si Si O O O O O O O O O O O Si O Si O O O Si O O O Si O O O O O O O O Si Si O O O O O O O O Hf Hf O Hf Hf O O Hf O O Hf Hf O O O Hf O O O O O O O Hf O O Hf Hf Hf Hf O O Hf Hf O O O Hf Hf O O O O O O Hf O O Hf Hf O O O O Hf O O Hf O O O Hf O Hf O Ag Ag O O O O Sc O Sc O Sc O Sc Sc O O Sc O", "tags": "010100010111011111010101011000001110111100011011101101011010000110011010122222112222222112211212121211111112222112212221112122121212211111221111111111111111111111", "positions_angstrom": [[0.085, 1.847, 6.485], [1.006, 8.078, 9.547], [5.733, 1.923, 9.148], [0.29, 4.112, 12.665], [9.48, 2.924, 5.854], [9.494, 8.159, 6.425], [8.336, 3.964, 6.481], [1.538, 8.1, 12.636], [6.788, 7.422, 6.195], [3.077, 3.018, 11.534], [6.871, 1.254, 10.112], [4.099, 0.598, 12.983], [6.843, 3.628, 5.906], [2.002, 4.906, 14.588], [5.3, 9.244, 10.918], [2.864, 4.449, 12.257], [5.913, 8.316, 12.077], [7.928, 8.362, 13.714], [8.656, 5.58, 6.377], [7.567, 0.002, 17.418], [0.212, 9.227, 6.776], [0.14, 2.912, 11.608], [4.4, 2.756, 8.753], [7.716, 5.472, 15.189], [8.275, 7.118, 6.857], [8.742, 6.781, 9.909], [1.313, 8.67, 11.065], [4.267, 8.167, 5.414], [3.259, 9.254, 6.164], [3.869, 7.798, 8.532], [1.657, 8.867, 6.053], [5.261, 3.991, 6.167], [7.934, 1.043, 14.001], [8.162, 5.372, 10.253], [1.162, 6.52, 12.528], [4.216, 2.88, 5.542], [4.103, 2.14, 12.42], [8.055, 2.109, 12.823], [7.327, 7.594, 12.432], [3.676, 3.329, 10.054], [1.594, 2.156, 5.936], [10.28, 0.24, 6.289], [2.362, 7.375, 8.96], [4.751, 8.164, 9.827], [2.947, 8.209, 13.382], [8.092, 7.309, 8.477], [8.335, 1.498, 9.442], [5.291, 0.014, 13.948], [1.63, 2.278, 11.386], [3.715, 9.208, 7.735], [7.066, 4.844, 13.85], [8.339, 7.84, 11.141], [5.203, 6.975, 6.093], [7.026, 6.048, 12.739], [8.313, 3.641, 8.061], [6.462, 10.184, 10.239], [0.101, 8.683, 15.167], [0.012, 2.103, 8.087], [10.358, 6.954, 9.696], [4.516, 6.73, 7.533], [3.172, 1.799, 6.213], [5.078, 5.465, 5.468], [3.427, 1.845, 7.824], [9.575, 1.82, 12.182], [10.061, 3.428, 10.193], [3.462, 0.288, 5.657], [4.916, 3.97, 7.78], [4.166, 10.206, 11.583], [6.97, 1.87, 11.61], [9.313, 2.744, 8.955], [1.546, 5.056, 13.048], [0.502, 9.185, 8.395], [9.074, 9.001, 15.799], [4.288, 4.249, 21.773], [1.811, 2.493, 23.531], [4.62, 5.998, 23.585], [9.87, 2.491, 23.586], [1.811, 5.996, 23.532], [5.166, 1.046, 18.442], [9.417, 6.042, 18.356], [3.177, 9.495, 22.058], [7.06, 9.497, 23.53], [5.765, 7.744, 23.16], [0.514, 4.24, 23.161], [4.288, 0.746, 21.774], [1.76, 7.746, 21.572], [0.513, 7.742, 23.16], [2.499, 7.258, 17.824], [7.702, 2.41, 19.855], [0.516, 0.741, 23.161], [8.428, 9.494, 22.058], [8.002, 3.627, 13.305], [3.676, 9.816, 16.372], [9.54, 0.743, 21.773], [3.882, 2.587, 18.072], [7.01, 7.742, 21.573], [2.498, 0.872, 17.985], [1.811, 9.494, 23.531], [0.749, 2.238, 16.065], [7.062, 5.997, 23.532], [0.414, 9.599, 19.56], [2.937, 9.352, 19.857], [6.988, 4.278, 19.407], [3.954, 5.807, 16.179], [5.727, 5.978, 19.624], [1.442, 7.811, 19.459], [1.538, 4.425, 19.501], [3.176, 5.998, 22.058], [5.763, 0.744, 23.16], [4.619, 9.494, 23.585], [7.058, 2.494, 23.53], [4.179, 9.678, 18.336], [9.392, 9.552, 17.959], [9.871, 5.992, 23.583], [1.76, 4.245, 21.575], [5.582, 4.285, 14.072], [8.427, 2.492, 22.059], [8.427, 5.992, 22.058], [4.617, 2.498, 23.586], [8.257, 9.426, 19.757], [2.873, 2.571, 19.918], [0.342, 6.045, 19.849], [9.538, 4.24, 21.774], [0.376, 4.866, 17.508], [3.177, 2.497, 22.058], [7.01, 0.744, 21.574], [0.318, 2.841, 19.36], [5.762, 4.246, 23.162], [2.159, 0.875, 15.841], [7.007, 4.246, 21.575], [8.177, 6.005, 19.964], [1.76, 0.747, 21.573], [9.538, 7.743, 21.771], [6.688, 7.741, 19.426], [5.075, 7.853, 18.082], [2.795, 4.365, 17.937], [6.971, 0.571, 19.3], [2.781, 0.482, 13.924], [4.289, 7.746, 21.772], [9.87, 9.492, 23.585], [1.17, 0.964, 19.489], [2.971, 6.006, 19.969], [4.188, 5.995, 18.238], [5.724, 9.522, 19.762], [9.37, 9.917, 11.986], [6.32, 5.089, 9.284], [7.878, 7.385, 17.748], [10.038, 0.922, 18.122], [3.662, 2.45, 16.062], [0.452, 7.142, 15.432], [3.941, 4.217, 15.025], [8.38, 4.273, 17.96], [4.265, 8.866, 14.773], [6.062, 8.434, 15.497], [7.67, 7.33, 15.662], [0.906, 9.786, 16.018], [1.727, 5.975, 16.36], [7.193, 10.088, 15.036], [5.37, 3.933, 18.248], [10.418, 7.765, 18.015], [9.995, 2.878, 17.417], [0.369, 8.895, 13.531]]}, "structure_after_r2SCAN": {"cell_angstrom": [10.5, 10.5, 29.0], "elements": "Si Si O O O O Si Si O Si Si Si O O Si O O O O O Si Si Si O Si Si O O Si Si O Si O O O O O Si Si O O O O O O O O O O O Si O Si O O O Si O O O Si O O O O O O O O Si Si O O O O O O O O Hf Hf O Hf Hf O O Hf O O Hf Hf O O O Hf O O O O O O O Hf O O Hf Hf Hf Hf O O Hf Hf O O O Hf Hf O O O O O O Hf O O Hf Hf O O O O Hf O O Hf O O O Hf O Hf O Ag Ag O O O O Sc O Sc O Sc O Sc Sc O O Sc O", "tags": "010100010111011111010101011000001110111100011011101101011010000110011010122222112222222112211212121211111112222112212221112122121212211111221111111111111111111111", "positions_angstrom": [[0.085, 1.847, 6.485], [1.003, 8.081, 9.522], [5.733, 1.923, 9.148], [0.229, 4.194, 12.595], [9.48, 2.924, 5.854], [9.494, 8.159, 6.425], [8.336, 3.964, 6.481], [1.522, 8.187, 12.536], [6.788, 7.422, 6.195], [3.036, 3.104, 11.486], [6.88, 1.234, 10.083], [4.084, 0.706, 12.872], [6.843, 3.628, 5.906], [1.939, 4.992, 14.449], [5.295, 9.312, 10.85], [2.802, 4.567, 12.131], [5.901, 8.456, 12.065], [8.028, 8.496, 13.549], [8.656, 5.58, 6.377], [7.388, 0.105, 17.198], [0.212, 9.227, 6.776], [0.105, 2.95, 11.596], [4.4, 2.756, 8.753], [7.788, 5.547, 15.044], [8.275, 7.118, 6.857], [8.748, 6.793, 9.893], [1.311, 8.764, 10.983], [4.267, 8.167, 5.414], [3.259, 9.254, 6.164], [3.869, 7.798, 8.532], [1.657, 8.867, 6.053], [5.261, 3.991, 6.167], [7.881, 1.282, 14.097], [8.171, 5.384, 10.26], [1.091, 6.62, 12.414], [4.216, 2.88, 5.542], [4.089, 2.278, 12.387], [8.023, 2.182, 12.795], [7.325, 7.719, 12.339], [3.651, 3.372, 10.009], [1.594, 2.156, 5.936], [10.28, 0.24, 6.289], [2.362, 7.375, 8.96], [4.743, 8.169, 9.828], [2.95, 8.244, 13.237], [8.092, 7.309, 8.477], [8.344, 1.496, 9.432], [5.254, 0.14, 13.851], [1.603, 2.339, 11.376], [3.715, 9.208, 7.735], [7.07, 4.942, 13.733], [8.307, 7.908, 11.034], [5.203, 6.975, 6.093], [6.972, 6.194, 12.679], [8.313, 3.641, 8.061], [6.484, 10.161, 10.113], [0.042, 8.781, 15.028], [0.012, 2.103, 8.087], [10.365, 6.949, 9.683], [4.516, 6.73, 7.533], [3.172, 1.799, 6.213], [5.078, 5.465, 5.468], [3.427, 1.845, 7.824], [9.551, 1.855, 12.183], [10.042, 3.456, 10.176], [3.462, 0.288, 5.657], [4.916, 3.97, 7.78], [4.198, 10.351, 11.447], [6.957, 1.784, 11.605], [9.313, 2.744, 8.955], [1.477, 5.158, 12.922], [0.502, 9.185, 8.395], [9.035, 9.209, 15.647], [4.089, 4.33, 21.519], [1.613, 2.574, 23.276], [4.422, 6.079, 23.33], [9.672, 2.572, 23.331], [1.613, 6.077, 23.277], [5.017, 1.163, 18.249], [9.265, 6.109, 18.107], [2.979, 9.576, 21.803], [6.862, 9.578, 23.275], [5.567, 7.825, 22.905], [0.315, 4.322, 22.906], [4.089, 0.827, 21.52], [1.562, 7.827, 21.318], [0.314, 7.823, 22.905], [2.352, 7.344, 17.581], [7.542, 2.499, 19.628], [0.318, 0.823, 22.906], [8.23, 9.575, 21.803], [7.959, 3.756, 13.059], [3.685, 9.935, 16.131], [9.342, 0.824, 21.518], [3.737, 2.681, 17.837], [6.812, 7.823, 21.318], [2.389, 0.934, 17.742], [1.613, 9.575, 23.276], [0.642, 2.281, 15.808], [6.863, 6.078, 23.278], [0.237, 9.674, 19.346], [2.75, 9.446, 19.607], [6.836, 4.361, 19.156], [3.875, 5.935, 15.955], [5.58, 6.066, 19.372], [1.287, 7.88, 19.217], [1.379, 4.496, 19.239], [2.978, 6.079, 21.804], [5.564, 0.826, 22.906], [4.421, 9.576, 23.33], [6.86, 2.575, 23.275], [4.034, 9.786, 18.117], [9.247, 9.612, 17.798], [9.672, 6.073, 23.328], [1.562, 4.326, 21.32], [5.598, 4.376, 13.996], [8.228, 2.573, 21.804], [8.229, 6.074, 21.803], [4.419, 2.579, 23.332], [8.07, 9.523, 19.542], [2.703, 2.659, 19.66], [0.174, 6.102, 19.596], [9.339, 4.322, 21.52], [0.236, 4.922, 17.275], [2.979, 2.578, 21.803], [6.812, 0.825, 21.319], [0.174, 2.9, 19.09], [5.564, 4.327, 22.907], [2.081, 0.949, 15.602], [6.809, 4.327, 21.32], [8.013, 6.095, 19.699], [1.562, 0.828, 21.318], [9.34, 7.825, 21.516], [6.532, 7.832, 19.167], [4.923, 7.951, 17.85], [2.654, 4.464, 17.666], [6.792, 0.676, 19.094], [2.707, 0.546, 13.702], [4.09, 7.828, 21.517], [9.672, 9.573, 23.33], [1.028, 1.026, 19.226], [2.797, 6.09, 19.713], [4.053, 6.089, 18.003], [5.552, 9.609, 19.531], [9.346, 9.994, 11.915], [6.341, 5.044, 9.306], [7.776, 7.526, 17.507], [9.904, 0.98, 17.854], [3.552, 2.535, 15.834], [0.212, 7.198, 15.262], [3.897, 4.315, 14.851], [8.24, 4.336, 17.734], [4.299, 8.898, 14.605], [6.104, 8.51, 15.294], [7.747, 7.454, 15.395], [0.946, 9.794, 15.873], [1.589, 6.053, 16.165], [7.103, 10.304, 15.091], [5.223, 4.017, 18.004], [10.282, 7.84, 17.797], [9.872, 2.938, 17.146], [0.375, 9.005, 13.412]]}, "run_times": ["melt and quench of 2 cells with the learned potential PET-MAD, 64 runs (162 atoms): 1,986 to 4,595 s each on 4 vCPUs (AMD EPYC, Intel Xeon).", "r²SCAN relaxation, 125 runs (162 atoms): 136 to 668 s each on 16 vCPUs (AMD EPYC, Intel Xeon).", "HSE06 single point, 4 runs (162 atoms): 524 to 683 s each on 16 vCPUs (AMD EPYC)."]}